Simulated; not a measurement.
{"formula": "Y4InC2Bi", "space_group": "P-6m2", "property": "electric field gradients and quadrupole couplings", "method": {"name": "r²SCAN", "program": "dft", "known_error": "In our tests on 74 crystals, 83 quadrupole couplings of various elements lay typically 10% from the measured ones, and within 25% four times in five, though small ones can be far off."}, "notes": ["The gradients are for atoms at rest. Vzz is the tensor's principal value of largest size. A coupling is the size of eQVzz/h, for the isotope's tabulated quadrupole moment Q (Stone, IAEA, INDC(NDS)-0833, 2021, and for Bi arXiv:2503.19488). A site's number counts its element's sites in the structure's order. The gradients are calculated with harder PAW data than usual, which can change the gradients at elements other than Bi by about a tenth.", "Spin–orbit coupling is left out, which can move the gradients at and beside In and Bi. In our tests it moved some heavy elements' by next to nothing, and Bi's in Bi₂Se₃ by over half."], "caution": "Some of these results are doubtful; see the notes after them.", "structure": {"cell": {"a": 3.657, "c": 15.813}, "sites": [["Y", "2g", 0, 0, 0.3357], ["Y", "2h", "1/3", "2/3", 0.1665], ["In", "1a", 0, 0, 0], ["C", "2i", "2/3", "1/3", 0.2551], ["Bi", "1d", "1/3", "2/3", 0.5]], "relaxed_in": "r²SCAN", "starting_structure": "a calculated one from the Open Quantum Materials Database"}, "values": {"sites": {"Y1": {"Vzz_1e21_V_per_m2": 2.92, "asymmetry": 0.0}, "Y2": {"Vzz_1e21_V_per_m2": 0.86, "asymmetry": 0.0}, "In": {"Vzz_1e21_V_per_m2": -35.7, "asymmetry": 0.0, "isotope": "115In", "quadrupole_coupling_size_MHz": 667, "highest_NQR_line_MHz": 111}, "C": {"Vzz_1e21_V_per_m2": 0.48, "asymmetry": 0.0}, "Bi": {"Vzz_1e21_V_per_m2": -84.0, "asymmetry": 0.0, "Vzz_axis": "along c", "isotope": "209Bi", "quadrupole_coupling_size_MHz": 857, "highest_NQR_line_MHz": 143}}}, "ground_state": {"method": "r²SCAN", "program": "dft", "energy_above_hull_meV_per_atom": 96, "magnetic_order": "none"}, "notes_on_the_results": {"notes": ["By Löwdin's projections, Bi's p orbital along the axis of Vzz holds 1.42 electrons, and the two across it 1.07 each on average. These counts move charge from anions to cations, so they compare only between sites with like neighbours, and to about 0.03 electron. In our tests such counts followed large changes of a gradient, but not always those of about 10%.", "At Y1, Y2, In and C, a coarser mesh of k-points may change the gradient by up to a quarter, or by 0.04 × 10²¹ V/m² where it is small."]}, "run_times": {"this_property": ["r²SCAN single point with electric field gradients (8 atoms, 2,904 k-points, 800 eV cutoff): 33 s on 16 vCPUs (AMD EPYC).", "r²SCAN single point with electric field gradients (8 atoms, 1,156 k-points, 800 eV cutoff): 84 s on 4 vCPUs (Intel Xeon).", "r²SCAN single point (8 atoms, 784 k-points): 27 s on 4 vCPUs (Intel Xeon).", "Together these used 16 vCPU-minutes."]}}